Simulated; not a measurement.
{"step": "AlCl2F* → AlClF* + Cl*", "face": "NiAl(110)", "about": "Part of a network of reactions for the thermal atomic layer deposition of NiAl on itself. The slab was cut from the crystal at rev-vdW-DF2's lattice (a = 2.881 Å), and is 6.2 Å thick, with its lowest 50% of atoms held and Al and Ni outermost. In rev-vdW-DF2 it had the lowest surface energy of 8 endings of 5 low-index faces that aren't polar, each in its smallest cell, at chemical potentials midway between those of the film's equilibria with its two neighbouring solids. In rev-vdW-DF2's tests of this slab with Cl, CO and an adatom, a finer k-mesh than the energies' moved an energy of adsorption by up to 0.02 eV (1.2%), a wider cell (where the site was the same) by 0.01 eV (1.1%), and more held layers by 0.04 eV (2.9%), where the percentages are of those energies' mean size.", "method": "Plane-wave PAW DFT in our DFT code. rev-vdW-DF2 made the structures and vibrations, from starts that learned potentials proposed, and r²SCAN+rVV10, optB88-vdW and RPBE are single points on those structures. optB88-vdW is close kin to rev-vdW-DF2, so their agreement shows little, and RPBE has no dispersion, so it binds large fragments too weakly. A star marks what is adsorbed. Each fragment is alone in its cell on a clean face, where a film that grows is crowded and rough. Energies are electronic, with no zero-point energy unless they say so. The slab is Al32Ni32, with its lowest 32 atoms held, in a cell of 0.94 nm² by 22.5 Å, with a dipole correction. Its k-mesh is 2×2 shifted for structures and 3×3 for energies, which are extrapolated from a Gaussian smearing of 0.2 eV. Each energy had a search for lower electronic states. rev-vdW-DF2's also tested for a magnet, and the other methods have spin only where it found one. Wavenumbers are with the slab held still, so by the reduced mass the stretch of a bond to one of its atoms is too low, by up to about half where that atom is much the lighter. Reactants and products are each at their lowest found, and apart, from runs that aren't among those timed here. Free molecules and solids were relaxed in rev-vdW-DF2 too, in cells and meshes of their own, and each method has one cutoff for them and the slab. Atoms count as bonded within 1.22 times the sum of their covalent radii plus 0.1 Å, and hollows of different stacking aren't told apart.", "search": "The learned potential PET-MAD began 18 scans and 40 guesses with the bonds half made, and refined the lowest, which it also tried at 24 other places. Another learned potential climbed from 32 copies of the lowest tops. DFT tried 2 of the lowest paths, and a lower one may exist. Moves between sites and conformers are taken to be faster than the step. One calculator jumped between all these structures, which is the likely cause of any warning on its trajectory's energy.", "known_errors": ["Against 15 barriers of small molecules on Ru, Rh, Ir and NiAl, derived from measurements (three are those of functionals that match molecular beams, one of them RPBE), the mean absolute error was 0.41 eV (46% of the mean size) in rev-vdW-DF2, 0.50 (55%) in r²SCAN+rVV10, 0.35 (39%) in optB88-vdW and 0.16 (18%) in RPBE. On average rev-vdW-DF2 put the 7 from the gas 0.56 eV (77%) too low, the 5 splittings on the surface 0.29 eV (31%) too low and the 3 recombinations 0.28 eV (22%) too high. In rev-vdW-DF2, 29 differences between them of over 0.2 eV (0.87 on average) were 58% off, and 86% had the right sign. So rev-vdW-DF2 missed our pass mark (0.2 eV and 25%, with differences under 50% off and 85% right in sign). RPBE met it. Trends between faces are barely tested. No measured case had a halogen, a precursor or a large ligand, or was on Mo or a silicide.", "In all 26 whole reactions that were checked against tabulated enthalpies (of metal halides, carbonyls and RuO₄), all four methods put the way from the gaseous precursor to the film too far uphill, by a mean 1.6 to 1.9 eV a molecule (47% to 57% of the mean size). Their spread doesn't show this error, and how it's shared among the steps is unknown.", "A random 162 steps were searched again on PET-MAD alone, about three times as hard and from another seed. In rev-vdW-DF2 its top was over 0.1 eV lower (about 14% of a typical barrier) in 24, and that much higher in 11. Only 10 of the lower ones were converged saddles that lead to the products, and those were at most 0.5 eV lower.", "As a test of the program alone, VASP made r²SCAN+rVV10 single points on the same structures for 1099 steps of smaller fragments without spin. Its barriers differed from our DFT code's by a mean 0.004 eV (0.6% of their mean size), and by at most 0.03."], "outcome": "The top is a saddle that was converged on DFT's forces, with a negative curvature along its mode. DFT relaxations from its two sides gave the structures before and after it. Those could stop at 0.05 eV/Å, so either may be a shelf and no true minimum.", "top_above_the_reactants_eV": {"rev-vdW-DF2": 0.37, "r²SCAN+rVV10": 0.39, "optB88-vdW": 0.38, "RPBE": 0.42, "range": "0.05 eV, 13% of their mean size (0.02 eV without RPBE)"}, "top_above_the_free_molecule_eV": {"rev-vdW-DF2": -1.41, "r²SCAN+rVV10": -1.61, "optB88-vdW": -1.45, "RPBE": -0.53, "range": "1.08 eV, 86% of their mean size (0.20 eV without RPBE)", "signs": "agree"}, "reaction_energy_eV": {"rev-vdW-DF2": 0.26, "r²SCAN+rVV10": 0.18, "optB88-vdW": 0.34, "RPBE": 0.37, "range": "0.19 eV, 66% of their mean size (0.16 eV without RPBE)", "signs": "agree"}, "rates": {"about": "By transition-state theory, at kT/h over the highest in free energy of the top and the two sides, with no tunnelling, diffusion or count of equivalent paths. Where two fragments meet, a constant is per site, and is to be multiplied by both coverages. The adsorbate's atoms vibrate harmonically on a rigid slab, with imaginary modes and those under 50 cm⁻¹ raised to that, which understates the entropy of what is loosely bound.", "°C": [200, 300, 400], "forward": {"rev-vdW-DF2_zero_point_change_to_the_top_eV": -0.02, "rev-vdW-DF2_prefactor_over_the_top_at_300_°C_per_s": "8.4e+12", "log10_rate_constant_per_s": {"rev-vdW-DF2": [9.2, 9.9, 10.3], "r²SCAN+rVV10": [8.9, 9.7, 10.2], "optB88-vdW": [9.0, 9.7, 10.2], "RPBE": [8.6, 9.4, 9.9], "range": [0.6, 0.5, 0.4], "range_without_RPBE": [0.3, 0.2, 0.1]}}, "backward": {"rev-vdW-DF2_zero_point_change_to_the_top_eV": 0.0, "rev-vdW-DF2_prefactor_over_the_top_at_300_°C_per_s": "4.0e+12", "log10_rate_constant_per_s": {"rev-vdW-DF2": [11.5, 11.7, 11.9], "r²SCAN+rVV10": [10.4, 10.8, 11.1], "optB88-vdW": [12.2, 12.3, 12.3], "RPBE": [12.1, 12.2, 12.3], "range": [1.8, 1.5, 1.2], "range_without_RPBE": [1.8, 1.5, 1.2]}}, "from_the_gas": {"about": "Of an ideal gas that is trapped at every collision, and then either leaves or takes this step, on 15 sites a nm².", "collisions_per_site_and_s_at_10_Pa": [7500.0, 6800.0, 6300.0], "log10_chance_per_collision": {"rev-vdW-DF2": [0.0, 0.0, 0.0], "r²SCAN+rVV10": [0.0, 0.0, 0.0], "optB88-vdW": [0.0, 0.0, 0.0], "RPBE": [0.0, -0.2, -0.6], "range": [0.0, 0.2, 0.6], "range_without_RPBE": [0.0, 0.0, 0.0]}}}, "in_rev-vdW-DF2": {"apart": {"AlCl2F*": "Al to 2 Al and 1 Ni; Cl to 1 Al; F to 1 Al", "AlClF*": "Al to 2 Al and 2 Ni; F to 1 Al", "Cl*": "Cl to 1 Al and 2 Ni"}, "along_the_path": {"before": {"eV_against_the_top_on_the_structures_mesh": -0.37, "parting_Al1–Cl2_Å": 2.26, "bonded": "Al to 2 Al and 1 Ni; Cl to 1 Al; F to 1 Al"}, "top": {"eV_against_the_top_on_the_structures_mesh": 0.0, "parting_Al1–Cl2_Å": 3.28, "bonded": "Al to 2 Al and 2 Ni; Cl to 1 Al; F to 1 Al"}, "after": {"eV_against_the_top_on_the_structures_mesh": -0.06, "parting_Al1–Cl2_Å": 4.03, "bonded": "Al to 2 Al and 2 Ni; Cl to 1 Al and 1 Ni; F to 1 Al"}}, "at_the_top": {"bonds_to_the_slab_Å": {"Al1–Ni(s)": [2.38, 2.54], "Al1–Al(s)": [2.74, 2.9], "Cl2–Al(s)": [2.23], "F4–Al(s)": [1.94]}, "own_bonds_Å": {"Al1–Cl3": 2.1, "Al1–F4": 1.79}, "bader_charge_e": -0.56, "bader_charges_e": {"Al1": 1.94, "Cl2": -0.76, "Cl3": -0.8, "F4": -0.95}, "work_function_eV": {"clean": 4.89, "with_it": 5.54}, "d_band_centre_of_the_bonded_atoms_when_clean_eV": -1.53, "largest_move_of_a_slab_atom_Å": 0.19, "wavenumbers_cm-1": "43i 34 45 56 81 141 165 201 261 296 508 584", "structure_Å": "Al1 0.00 0.00 1.85; Cl2 -0.57 -3.20 2.28; Cl3 -0.79 0.68 3.68; F4 1.57 -0.84 2.02; Al(s) -1.70 1.40 -0.04; Al(s) 1.83 -1.06 0.11; Ni(s) 0.81 1.32 -0.16; Ni(s) -0.77 -0.87 -0.21; Al(s) 0.03 -3.35 0.14"}}, "notes": ["No barrier was sought between the gas and its adsorbed state."], "run_times": ["a search for a fragment's poses with the learned potential PET-MAD (68 atoms): 428 s on 16 vCPUs (AMD EPYC).", "a search for a step's saddles with the learned potential PET-MAD (68 atoms): 850 s on 16 vCPUs (AMD EPYC).", "rev-vdW-DF2 search for a saddle and its ends in our DFT code, with the learned potential PET-MAD choosing the steps, 2 runs (68 atoms): 639 to 736 s each on 16 vCPUs (AMD EPYC, Intel Xeon).", "rev-vdW-DF2 relaxation of a slab in our DFT code (64 atoms): 23 s on 16 vCPUs (AMD EPYC).", "rev-vdW-DF2 single point on a slab in our DFT code, with a search for lower electronic states, 3 runs (64 to 68 atoms): 11 to 222 s each on 16 vCPUs (AMD EPYC).", "r²SCAN+rVV10 single point on a slab in our DFT code, with a search for lower electronic states, 2 runs (64 to 68 atoms): 71 to 141 s each on 16 vCPUs (AMD EPYC).", "optB88-vdW single point on a slab in our DFT code, with a search for lower electronic states, 2 runs (64 to 68 atoms): 18 to 51 s each on 16 vCPUs (AMD EPYC).", "RPBE single point on a slab in our DFT code, with a search for lower electronic states, 2 runs (64 to 68 atoms): 17 to 35 s each on 16 vCPUs (AMD EPYC).", "searches for saddles and their ends with a learned potential, and not DFT (68 atoms): 17 s on one shared H100.", "rev-vdW-DF2 force constants of an adsorbate by finite differences in our DFT code (68 atoms): 249 s on 16 vCPUs (AMD EPYC)."]}